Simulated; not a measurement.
{"formula": "MgCr2SnSe6", "space_group": "R3", "property": "lattice thermal conductivity", "of": {"temperature_K": 300}, "method": {"name": "the phonons' Boltzmann equation with three-phonon, four-phonon and isotope scattering but none by spins, and wave-like tunnelling between branches, on forces from r²SCAN", "program": "The DFT code, phono3py 4.13 and FourPhonon 1.3, with our own scripts for the force constants", "known_error": "In our test of r²SCAN near 300 K on 44 crystals that are bonded in three dimensions, it lay typically 13% above single crystals' measured values and 50% above polycrystals', and one in ten was off by a factor of 2. None of those was a metal or a magnet, or held hydrogen."}, "notes": ["The crystal is taken as perfectly ordered, and any mixing of its elements on one kind of site, as in a solid solution, would usually lower the conductivity, and greatly if their masses differ widely.", "The conductivity is a mean over directions, for the perfect lattice as it is at 0 K, whether or not that survives to this temperature.", "The force constants were fitted to the forces in 142 randomly displaced supercells, with Born charges found by perturbation theory with PBEsol+U, on the crystal as relaxed in that, with a U of 2.8 eV on Cr.", "The forces are those of the ferromagnetic state that was calculated, at 0 K. Heat that the spins carry is left out, and so is their scattering of phonons. That scattering would lower the lattice's part, above all where the spins are disordered. In our test at 300 K, MnF₂, MnO and MnTe, and NiO and Fe₂O₃ with a U, came out at 0.7 to 1.4 times their measured conductivities, but Cr₂O₃ at 3.4 times.", "The strongest bonds set the cubic forces' share, which says little of a loosely held atom.", "The carriers' medians are weighted by the heat that each mode carries, and that of the free path needn't be the product of the other two. These medians follow whichever modes still carry the heat, so more scattering can raise them.", "Branches are counted from the lowest at each wavevector.", "The phonons' mesh has 1,089 wavevectors, and a listed mode's share of the heat is that of all its equivalent wavevectors together. The modes nearest Γ also stand for the longer waves that the mesh misses, so their shares, and those of the lowest frequencies, depend on the mesh.", "Tunnelling between branches is in the conductivity, and is left out of the shares of the heat and of the medians.", "An element's sites are numbered in the order in which the structure lists them.", "The heat capacity and the diffusivity too are the vibrations' alone.", "Wavevectors q are in the reciprocal axes of the conventional cell.", "The values leave out spin–orbit coupling.", "The remaining notes are on the crystal's structure and ground state.", "With spin–orbit coupling a gap in r²SCAN is usually too narrow, so it needn't be nearer the real one than the gap without.", "r²SCAN can choose the wrong magnetic order, or give one to a crystal that really has none."], "caution": "The crystal's structure or ground state is in some doubt; see the notes after the results.", "values": {"conductivity_W_per_m_K": 4.4, "conductivity_by_axis_W_per_m_K": {"a": 4.2, "b": 4.2, "c": 4.9}, "isotopically_pure_conductivity_W_per_m_K": 4.5, "conductivity_in_100_nm_grains_W_per_m_K": 2.5, "conductivity_by_axis_within_one_100_nm_grain_W_per_m_K": {"a": 2.5, "b": 2.5, "c": 2.7}, "frequency_below_which_heat_is_carried_in_100_nm_grains_cm-1": {"50%": 54, "90%": 128}, "percent_of_heat_by_the_lowest_three_branches_in_100_nm_grains": 77, "lattice_thermal_diffusivity_mm2_per_s": 2.5, "isochoric_heat_capacity_MJ_per_m3_K": 1.76, "heat_carriers": {"median_free_path_nm": 69, "median_speed_km_per_s": 2.4, "median_lifetime_ps": 24, "percent_of_heat_capacity_that_carries_half_the_heat": 0.71}, "frequency_below_which_heat_is_carried_cm-1": {"50%": 43, "90%": 102}, "percent_of_heat_by_frequency_cm-1": {"0 to 20": 5, "20 to 40": 42, "40 to 60": 27, "60 to 80": 12, "80 to 100": 3, "100 to 120": 3, "120 to 140": 3, "over 140": 4}, "percent_of_heat_by_branch": {"1": 33, "2": 22, "3": 32, "4": 2, "5": 1, "6": 1, "7 to 30": 10}, "modes_that_carry_the_most_heat": [{"branch": 3, "at": "q = (1/11, 0, 0)", "equivalent_wavevectors": 6, "frequency_cm-1": 25, "speed_km_per_s": 4.7, "lifetime_ps": 72, "percent_of_heat": 6.2}, {"branch": 1, "at": "q = (1/11, 0, 1/3)", "equivalent_wavevectors": 6, "frequency_cm-1": 20, "speed_km_per_s": 2.4, "lifetime_ps": 170, "percent_of_heat": 3.9}, {"branch": 3, "at": "q = (0, 0, 1/3)", "equivalent_wavevectors": 2, "frequency_cm-1": 28, "speed_km_per_s": 4.4, "lifetime_ps": 110, "percent_of_heat": 3.8}, {"branch": 3, "at": "q = (1/11, 0, 1/3)", "equivalent_wavevectors": 6, "frequency_cm-1": 38, "speed_km_per_s": 4.4, "lifetime_ps": 40, "percent_of_heat": 3.0}, {"branch": 1, "at": "q = (0, 1/11, 1/3)", "equivalent_wavevectors": 6, "frequency_cm-1": 20, "speed_km_per_s": 2.5, "lifetime_ps": 120, "percent_of_heat": 2.8}, {"branch": 1, "at": "q = (1/11, 0, 0)", "equivalent_wavevectors": 6, "frequency_cm-1": 14, "speed_km_per_s": 2.7, "lifetime_ps": 94, "percent_of_heat": 2.6}, {"branch": 3, "at": "q = (0, 1/11, 1/3)", "equivalent_wavevectors": 6, "frequency_cm-1": 39, "speed_km_per_s": 4.5, "lifetime_ps": 28, "percent_of_heat": 2.2}, {"branch": 3, "at": "q = (1/11, 1/11, 0)", "equivalent_wavevectors": 6, "frequency_cm-1": 43, "speed_km_per_s": 4.5, "lifetime_ps": 33, "percent_of_heat": 2.1}], "heat_capacity_weighted_anharmonic_linewidth_percent_of_frequency": 1.2, "cubic_forces_at_classical_thermal_displacements_percent_of_harmonic": 18, "four_phonon_percent_of_heat_carrying_phonons_scattering": 4, "tunnelling_percent_of_conductivity": 3}, "structure": {"cell": {"a": 6.59, "c": 17.684}, "sites": [["Mg", "3a", 0, 0, 0], ["Cr", "3a", 0, 0, 0.2018], ["Cr", "3a", 0, 0, 0.7013], ["Sn", "3a", 0, 0, 0.5048], ["Se", "9b", 0.0403, 0.3481, 0.2746], ["Se", "9b", 0.0426, 0.6879, 0.7731]], "relaxed_in": "r²SCAN", "starting_structure": "a calculated one from the Alexandria database"}, "ground_state": {"method": "r²SCAN", "program": "dft", "energy_above_hull_meV_per_atom": 82, "magnetic_order": "ferromagnetic"}, "notes_on_the_results": {"notes": ["The conductivity would be 4% higher without four-phonon scattering, and unchanged in the relaxation-time approximation.", "Our own correction for the longest sound waves, which phono3py's mesh samples poorly, gives 13% of the conductivity.", "The grains' walls are taken to scatter every phonon. The conductivity in grains includes 0.13 W/(m K) of tunnelling, which was calculated again with the walls' scattering added to the modes' widths. The values by axis within one grain include tunnelling.", "By the fitted force constants, the lowest optical mode at Γ is 90 cm⁻¹, with 45% of its kinetic energy on Se (33% on Se2 and 12% on Se1), 42% on Sn and 12% on Cr (11% on Cr1); and the lowest mode of the waves that double the cell, at q = (0, 1/2, 1), is 56 cm⁻¹, with 62% of its kinetic energy on Se (33% on Se1 and 29% on Se2) and 26% on Sn. A mode can be low because its atoms are heavy, so these shares needn't show which atom is held most loosely.", "A separate calculation of its harmonic spectrum, by frozen waves, found no imaginary mode at its own wavevectors.", "The remaining notes are on the crystal's structure and ground state.", "Without a U, the gap in r²SCAN of a compound with moments on an open d shell can be several times too narrow."]}, "run_times": {"this_property": ["Drawing of randomly displaced supercells: 2 s on 4 vCPUs (AMD EPYC).", "r²SCAN single point, 146 runs (spin-polarised): from 7 s (30 atoms, 12 k-points) to 3.0 min (50 atoms, 24 k-points) on 16 vCPUs, summing to 81 min.", "PBEsol+U single point, 13 runs (10 atoms, spin-polarised): from 8 s (3×3×3 k-mesh, light settings) to 46 s (50 k-points) on 4 vCPUs (Intel Xeon), summing to 5.2 min.", "PBEsol+U search for the lowest filling of the orbitals, 2 runs (10 atoms, 16 k-points, spin-polarised, light settings): 7 to 18 s each on 4 vCPUs (Intel Xeon).", "PBEsol+U relaxation (10 atoms, 98 k-points, spin-polarised, 5 steps): 17 s on 16 vCPUs (Intel Xeon).", "PBEsol+U single point with band energies (10 atoms, 6×6×6 k-mesh, bands at 92 k-points, spin-polarised): 10 s on 16 vCPUs (AMD EPYC).", "PBEsol+U single point with band energies (10 atoms, 6×6×6 k-mesh, bands at 11 k-points, spin-polarised): 48 s on 4 vCPUs (Intel Xeon).", "PBEsol+U DFPT permittivity and Born charges with their ground state (10 atoms, 6×6×6 k-mesh, further k-points of its own for the field's response, spin-polarised): 1.7 min on 16 vCPUs (AMD EPYC).", "phono3py and FourPhonon, phonon Boltzmann transport with three-phonon scattering and randomly sampled four-phonon processes, after a fit of force constants to given forces (10 atoms, 1,089 three-phonon q-points): 4.0 min on 16 vCPUs (AMD EPYC).", "Together these used 24 vCPU-hours."]}}